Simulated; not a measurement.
{"material": "amorphous Y₂Hf₂O₇", "nominal_atomic_percent": {"Hf": 18.18, "O": 63.64, "Y": 18.18}, "how_its_cells_were_made": "The learned potential PET-MAD-S 1.6 cooled 6 melts of about 99 atoms (starting temperature 4300 to 4500 K) at 98 to 860 K/ps, with its pressure corrected to DFT's, to 45% of their starting temperature, and then to 300 K in a few ps. VASP, in r²SCAN+rVV10 without spin, then relaxed each glass's atoms and volume at 0 K. Springs kept the hot anions from pairing. So fast a quench leaves more disorder than a real glass has, and the composition may really crystallise or unmix.", "cell": "Number 5 of 6. One cell's values scatter about the glass's.", "atoms_in_the_cell": {"Hf": 18, "O": 63, "Y": 18}, "structure": {"method": "A learned potential's quench, last relaxed in r²SCAN+rVV10 by our DFT code.", "cubic_cell_side_angstrom": 10.932, "positions_angstrom": {"Hf": [[9.65, 9.91, 10.9], [3.03, 9.72, 5.35], [0.69, 9.92, 7.69], [5.84, 7.23, 5.87], [4.83, 3.88, 0.59], [6.84, 7.26, 0.34], [1.86, 2.44, 6.56], [8.29, 0.49, 3.1], [5.0, 2.28, 8.75], [5.08, 2.19, 3.33], [6.99, 5.54, 3.24], [6.02, 8.8, 3.06], [9.97, 6.59, 1.16], [3.92, 9.72, 8.56], [3.13, 10.71, 2.29], [1.68, 8.63, 0.09], [2.15, 3.36, 2.69], [10.33, 3.92, 7.95]], "O": [[8.29, 1.31, 5.04], [4.27, 0.41, 4.14], [2.16, 4.34, 6.13], [10.77, 8.92, 1.31], [6.16, 5.3, 5.17], [10.74, 5.63, 6.47], [4.99, 0.31, 9.43], [0.21, 9.12, 9.55], [5.36, 4.31, 8.17], [1.58, 0.34, 6.19], [10.55, 8.37, 6.81], [3.75, 2.27, 7.1], [7.04, 10.1, 4.27], [10.54, 0.74, 10.2], [10.19, 4.68, 0.77], [7.7, 7.63, 6.73], [3.79, 3.73, 3.84], [2.09, 7.73, 4.68], [4.13, 6.29, 6.53], [5.92, 3.94, 2.31], [3.19, 8.25, 9.79], [5.86, 2.59, 5.11], [8.67, 0.38, 1.09], [5.42, 6.94, 2.21], [9.78, 1.89, 2.91], [2.08, 10.64, 0.6], [5.79, 8.71, 10.32], [3.59, 1.85, 1.89], [10.05, 0.02, 6.95], [7.3, 6.59, 9.27], [1.48, 5.13, 3.21], [8.88, 7.87, 10.69], [2.46, 5.76, 8.77], [8.45, 4.7, 7.42], [8.01, 10.4, 9.73], [4.68, 8.48, 4.69], [3.56, 2.97, 10.08], [1.81, 10.39, 3.78], [4.86, 9.96, 1.81], [10.63, 5.46, 9.14], [5.56, 5.52, 10.74], [9.81, 10.1, 3.93], [2.24, 10.81, 8.77], [1.11, 2.8, 0.91], [2.37, 8.81, 7.11], [5.2, 8.2, 7.7], [7.33, 9.01, 1.57], [3.14, 4.79, 1.26], [7.42, 10.33, 7.12], [7.96, 6.04, 1.53], [6.2, 2.72, 10.43], [2.52, 8.5, 2.02], [6.55, 1.21, 2.35], [10.31, 2.92, 6.14], [1.06, 2.77, 8.4], [7.13, 7.41, 4.15], [9.14, 2.96, 9.33], [10.25, 6.75, 3.13], [8.52, 4.52, 4.02], [1.33, 2.52, 4.33], [6.8, 2.06, 7.65], [4.32, 10.47, 6.72], [1.05, 6.75, 0.51]], "Y": [[0.47, 8.62, 3.38], [1.43, 4.86, 10.49], [6.05, 0.5, 5.86], [3.14, 6.58, 2.81], [4.45, 6.38, 8.88], [7.82, 3.37, 5.74], [10.68, 1.06, 4.82], [7.3, 4.38, 9.26], [7.09, 8.76, 8.59], [4.4, 4.19, 6.0], [9.44, 6.77, 7.89], [10.67, 4.83, 4.45], [1.87, 6.54, 6.72], [8.63, 0.96, 8.31], [1.81, 1.43, 10.21], [9.86, 2.45, 0.75], [6.37, 10.82, 0.38], [8.74, 9.35, 5.71]]}}, "density": {"method": "The volume that VASP's r²SCAN+rVV10 gave after the learned potential's quench.", "known_error": "It was 4% from the measured density (root mean square) in 45 oxide glasses and dense films.", "g_per_cm3": 7.4}, "thermal_conductivity": {"method": "Calculated by the harmonic theory of Allen and Feldman, in r²SCAN+rVV10 without spin, by our plane-wave PAW DFT code. That relaxed the cell's atoms again at its volume, to 0.003 eV/Å, and found its force constants by perturbation theory, at 500 eV and Γ. They were interpolated to 4×4×4 wavevectors, with the long-ranged forces of the Born charges. A mode's diffusivity sums its couplings to the others by the heat flux, and we gave that sum's delta function a Gaussian's standard deviation of 1.1 meV, which is four spacings of the lower half of the modes. The modes have Bose–Einstein statistics, and the structure is frozen at every temperature. Anharmonicity, the long free paths of sound waves, any electrons' heat and a film's interfaces are left out.", "known_error": "It usually reads low, and it failed its check on films. For about 55 bulk oxide glasses at room temperature, it gave a median 0.8 of the measured value, and 0.65 to 1.1 for eight in ten. About a quarter of those were measured as diffusivities, which we multiplied by our own heat capacities. For 19 oxide and nitride films the median was 0.8 too, but that range was 0.5 to 1.6, and it predicted the changes between one laboratory's films no better than assuming none. In–Zn and In–Ga–Zn oxides read 0.45 to 0.75, and no oxide of Hf or Zr could be checked. Other temperatures are nearly unchecked, and the cold values can be much lower still, as Si₃N₄'s was at 100 K.", "at_300_k_w_per_m_k": 0.854, "along_x_y_and_z_at_300_k_w_per_m_k": [0.873, 0.838, 0.85], "by_temperature_w_per_m_k": {"100 K": 0.439, "150 K": 0.603, "200 K": 0.719, "250 K": 0.799, "300 K": 0.854, "400 K": 0.92, "500 K": 0.955, "600 K": 0.976}}, "dielectric_response": {"method": "Perturbation theory in r²SCAN+rVV10 by our DFT code, on a shifted 2×2×2 mesh, with the ions' part from the harmonic modes at Γ. One soft mode can dominate that part in a cell.", "known_error": "These weren't themselves checked against measurements. In 356 oxide cells both constants were a median 2% above those of a method in VASP, whose static constant erred by about 25% against measured oxides. That one was 1.6 to 1.8 times too high for five of nine films with much La or Zr, and only 0.4 to 0.6 of the four highest measured constants, those of Nb₂O₅, SrTa₂O₆, LaLuO₃ and a bismuth borate.", "electronic_dielectric_constant": 4.18, "static_dielectric_constant": 21.0, "mean_born_charges_e": {"Hf": 4.85, "O": -2.49, "Y": 3.86}}, "notes_on_the_results": {"remarks": ["1 of the 6 melts showed Bragg peaks at first, and ended amorphous only when cooled again, faster."]}, "run_times": ["r²SCAN+rVV10 relaxation, perturbation theory with a field and Allen–Feldman sums in our DFT code (99 atoms): 738 s on 16 vCPUs (AMD EPYC)."]}